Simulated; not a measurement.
{"formula": "RuSnSb6", "space_group": "C2/m", "property": "Mössbauer parameters", "of": {"nucleus": "119Sn"}, "method": {"name": "r²SCAN+rVV10", "program": "dft", "known_error": "In our tests its isomer shifts missed 27 measured ones by 0.12 mm/s on average, and its splittings were typically a quarter off, and too large for tin(II)."}, "notes": ["The parameters are for atoms at rest. Velocities are for the γ ray of 23.87 keV. The splitting has the sign of eQVzz, for the excited level's tabulated quadrupole moment Q of −132 mb (Stone, IAEA, INDC(NDS)-0833, 2021).", "The isomer shift is against CaSnO₃ or SnO₂, from the density at the nucleus by a straight line that is fitted to the measured shifts of 27 sites. How well it ranks similar crystals hasn't been tested.", "Spin–orbit coupling is left out, which can move the gradients at and beside Sn and Sb. In our tests it moved some heavy elements' by next to nothing, and Bi's in Bi₂Se₃ by over half.", "Where the asymmetry is near 1, the signs and Vzz's axis say little."], "values": {"sites": {"Sn": {"isomer_shift_mm_per_s": 2.11, "quadrupole_splitting_mm_per_s": 0.32, "Vzz_1e21_V_per_m2": -3.38, "asymmetry": 0.97, "Vzz_axis": "at 26° to its shortest bond (to Sb)"}}}, "structure": {"cell": {"a": 13.707, "b": 9.569, "c": 9.778, "beta": 134.4}, "sites": [["Ru", "4e", 0.25, 0.25, 0], ["Sn", "4f", 0.25, 0.25, 0.5], ["Sb", "4i", 0.1293, 0, 0.2634], ["Sb", "4i", 0.1777, 0, 0.0213], ["Sb", "8j", 0.0212, 0.3509, 0.8717], ["Sb", "8j", 0.1452, 0.153, 0.6681]], "relaxed_in": "r²SCAN+rVV10", "starting_structure": "a calculated one from the Alexandria database"}, "ground_state": {"method": "r²SCAN+rVV10", "program": "dft", "energy_above_hull_meV_per_atom": 96, "magnetic_order": "none"}, "notes_on_the_results": {"notes": ["By Löwdin's projections, Sn's valence shell holds 1.46 s and 2.49 p electrons, of which the p orbital along the axis of Vzz holds 0.85 electrons, and the two across it 0.82 each on average. These counts move charge from anions to cations, so they compare only between sites with like neighbours, and to about 0.03 electron. In our tests an imbalance of under 0.2 electron followed the gradient poorly. In a few test crystals an s electron was worth about +3.6 mm/s of shift, and a p electron −0.4."]}, "run_times": {"this_property": ["r²SCAN+rVV10 single point with electric field gradients, 2 runs (16 atoms): 26 s (192 k-points) and 89 s (448 k-points) on 16 vCPUs (Intel Xeon).", "r²SCAN+rVV10 single point (16 atoms, 192 k-points): 55 s on 16 vCPUs (Intel Xeon).", "Together these used 45 vCPU-minutes."]}}